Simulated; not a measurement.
{"material": "amorphous Zr₄₇Al₃₁Hf₁₁Y₁₁ oxynitride with 45% N", "nominal_atomic_percent": {"Al": 12.6, "Hf": 4.47, "N": 26.72, "O": 32.65, "Y": 4.47, "Zr": 19.1}, "how_its_cells_were_made": "The learned potential PET-MAD-S 1.6 cooled 6 melts of about 100 atoms (starting temperature 3600 to 4300 K) at 79 to 95 K/ps, with its pressure corrected to DFT's, to 45% of their starting temperature, and then to 300 K in a few ps. VASP, in r²SCAN+rVV10 without spin, then relaxed each glass's atoms and volume at 0 K. Springs kept the hot anions from pairing. So fast a quench leaves more disorder than a real glass has, and the composition may really crystallise or unmix.", "cell": "Number 3 of 6. One cell's values scatter about the glass's.", "atoms_in_the_cell": {"Al": 13, "Hf": 5, "N": 27, "O": 33, "Y": 4, "Zr": 19}, "structure": {"method": "A learned potential's quench, last relaxed in r²SCAN+rVV10 by our DFT code.", "cubic_cell_side_angstrom": 10.94, "positions_angstrom": {"Al": [[4.53, 1.04, 4.79], [7.62, 7.73, 9.58], [5.16, 0.69, 1.39], [5.43, 10.07, 9.94], [2.48, 5.83, 8.11], [1.7, 6.75, 0.13], [7.28, 8.96, 1.2], [10.4, 9.1, 10.25], [6.79, 0.79, 7.64], [1.25, 4.0, 9.56], [1.41, 8.14, 6.45], [6.79, 10.25, 5.54], [2.79, 3.56, 4.51]], "Hf": [[2.45, 9.99, 0.93], [5.02, 7.95, 7.18], [8.16, 6.38, 6.56], [9.2, 1.35, 5.97], [0.35, 1.54, 3.27]], "N": [[0.69, 9.75, 7.04], [1.89, 2.44, 10.21], [1.25, 7.16, 7.96], [1.43, 2.42, 4.88], [5.73, 0.74, 6.15], [7.84, 2.25, 7.25], [6.92, 10.89, 1.41], [3.18, 8.6, 6.57], [6.94, 3.15, 4.33], [1.1, 10.04, 10.19], [9.13, 5.14, 1.78], [6.77, 7.09, 8.1], [9.13, 8.1, 5.88], [7.45, 4.27, 9.71], [1.83, 0.81, 2.01], [9.6, 5.08, 7.32], [9.36, 7.93, 8.95], [10.42, 5.22, 4.47], [4.14, 10.73, 0.1], [10.77, 1.77, 7.23], [9.67, 2.03, 10.12], [7.69, 7.04, 0.33], [5.82, 8.69, 5.28], [2.49, 0.57, 8.09], [7.5, 3.1, 1.74], [5.29, 1.2, 3.14], [10.51, 4.54, 10.05]], "O": [[2.87, 8.04, 10.89], [3.12, 10.93, 4.91], [4.29, 2.86, 5.11], [1.98, 6.08, 1.74], [4.94, 3.32, 8.14], [8.1, 10.9, 4.49], [1.47, 7.89, 4.72], [2.2, 5.5, 9.91], [1.51, 4.34, 7.78], [4.14, 6.17, 7.75], [9.23, 9.35, 0.64], [5.87, 5.42, 2.41], [5.21, 5.62, 10.66], [9.58, 1.31, 2.08], [10.75, 0.14, 4.72], [10.79, 7.69, 2.78], [6.18, 0.64, 9.27], [0.07, 7.37, 10.86], [4.55, 2.37, 0.8], [4.61, 9.22, 8.67], [9.73, 10.51, 9.2], [4.3, 7.04, 3.8], [6.65, 4.9, 6.75], [2.05, 5.04, 5.1], [5.74, 8.3, 1.91], [8.11, 8.26, 2.77], [7.92, 10.47, 7.03], [2.9, 8.95, 2.54], [0.55, 3.23, 2.02], [7.61, 6.02, 4.58], [3.34, 3.76, 2.83], [6.92, 9.24, 10.25], [9.64, 2.72, 4.62]], "Y": [[3.98, 1.82, 9.38], [8.28, 0.37, 10.64], [4.18, 6.85, 1.49], [9.77, 9.11, 4.04]], "Zr": [[3.48, 8.81, 4.48], [8.97, 3.46, 8.68], [5.79, 5.13, 8.74], [2.45, 2.58, 1.29], [6.11, 3.09, 6.21], [2.46, 9.5, 8.57], [9.76, 3.28, 0.86], [1.51, 0.63, 6.23], [5.44, 3.34, 2.87], [6.34, 7.36, 3.67], [9.46, 7.1, 1.37], [0.29, 4.01, 5.91], [0.43, 0.99, 9.24], [1.05, 6.22, 3.61], [8.59, 4.43, 3.7], [10.55, 6.23, 8.81], [9.63, 9.28, 7.43], [7.61, 1.27, 2.85], [7.07, 5.08, 0.65]]}}, "density": {"method": "The volume that VASP's r²SCAN+rVV10 gave after the learned potential's quench.", "known_error": "It was 4% from the measured density (root mean square) in 45 oxide glasses and dense films.", "g_per_cm3": 5.37}, "thermal_conductivity": {"method": "Calculated by the harmonic theory of Allen and Feldman, in r²SCAN+rVV10 without spin, by our plane-wave PAW DFT code. That relaxed the cell's atoms again at its volume, to 0.003 eV/Å, and found its force constants by perturbation theory, at 500 eV and Γ. They were interpolated to 4×4×4 wavevectors, with the long-ranged forces of the Born charges. A mode's diffusivity sums its couplings to the others by the heat flux, and we gave that sum's delta function a Gaussian's standard deviation of 1.2 meV, which is four spacings of the lower half of the modes. The modes have Bose–Einstein statistics, and the structure is frozen at every temperature. Anharmonicity, the long free paths of sound waves, any electrons' heat and a film's interfaces are left out.", "known_error": "It usually reads low, and it failed its check on films. For about 55 bulk oxide glasses at room temperature, it gave a median 0.8 of the measured value, and 0.65 to 1.1 for eight in ten. About a quarter of those were measured as diffusivities, which we multiplied by our own heat capacities. For 19 oxide and nitride films the median was 0.8 too, but that range was 0.5 to 1.6, and it predicted the changes between one laboratory's films no better than assuming none. In–Zn and In–Ga–Zn oxides read 0.45 to 0.75, and no oxide of Hf or Zr could be checked. Other temperatures are nearly unchecked, and the cold values can be much lower still, as Si₃N₄'s was at 100 K.", "cautions": ["Some of these results are doubtful; see the notes after them."], "at_300_k_w_per_m_k": 0.864, "along_x_y_and_z_at_300_k_w_per_m_k": [0.837, 0.809, 0.944], "by_temperature_w_per_m_k": {"100 K": 0.408, "150 K": 0.578, "200 K": 0.704, "250 K": 0.797, "300 K": 0.864, "400 K": 0.949, "500 K": 0.997, "600 K": 1.03}, "notes_on_the_results": {"cautions": ["In this cell, the Bragg reflections are near or over our limit for a glass, so there may be some crystalline order."]}}, "dielectric_response": {"method": "Perturbation theory in r²SCAN+rVV10 by our DFT code, on a shifted 2×2×2 mesh, with the ions' part from the harmonic modes at Γ. One soft mode can dominate that part in a cell.", "known_error": "These weren't themselves checked against measurements. In 356 oxide cells both constants were a median 2% above those of a method in VASP, whose static constant erred by about 25% against measured oxides. That one was 1.6 to 1.8 times too high for five of nine films with much La or Zr, and only 0.4 to 0.6 of the four highest measured constants, those of Nb₂O₅, SrTa₂O₆, LaLuO₃ and a bismuth borate.", "electronic_dielectric_constant": 5.2, "static_dielectric_constant": 21.3, "mean_born_charges_e": {"Al": 2.8, "Hf": 4.68, "N": -3.06, "O": -2.53, "Y": 4.01, "Zr": 4.74}}, "run_times": ["r²SCAN+rVV10 relaxation, perturbation theory with a field and Allen–Feldman sums in our DFT code (101 atoms): 613 s on 16 vCPUs (AMD EPYC)."]}